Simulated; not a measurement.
{"material": "amorphous Zr₅₀Mo₃₈N₁₂", "nominal_atomic_percent": {"Mo": 38.0, "N": 12.0, "Zr": 50.0}, "how_its_cells_were_made": "The learned potential PET-MAD-S 1.6 cooled 6 melts of about 100 atoms (starting temperature 3500 to 3900 K) at 77 to 86 K/ps, with its pressure corrected to DFT's, to 45% of their starting temperature, and then to 300 K in a few ps. VASP, in r²SCAN at one k-point, without spin, then relaxed each glass's atoms and volume at 0 K. Springs keep nitrogen atoms from pairing while a cell is hot, so a real melt might lose that nitrogen as gas. So fast a quench leaves more disorder than a real glass has, and the composition may really crystallise or unmix.", "cell": "Number 2 of 6. One cell's values scatter about the glass's.", "atoms_in_the_cell": {"Mo": 38, "N": 12, "Zr": 50}, "structure": {"method": "A learned potential's quench, relaxed in r²SCAN by VASP.", "cubic_cell_side_angstrom": 12.214, "positions_angstrom": {"Mo": [[2.65, 10.9, 6.06], [3.34, 10.22, 0.11], [3.32, 4.63, 7.44], [10.55, 5.05, 6.54], [3.69, 5.97, 4.87], [5.88, 11.39, 11.7], [4.3, 8.98, 7.83], [10.9, 7.39, 8.05], [7.74, 4.6, 11.61], [8.91, 2.66, 10.72], [12.02, 7.31, 5.53], [6.16, 10.32, 9.35], [0.76, 9.95, 4.78], [6.41, 7.65, 9.3], [5.29, 3.28, 7.76], [1.75, 9.4, 10.58], [1.49, 4.71, 10.67], [9.33, 10.43, 4.17], [11.93, 7.13, 1.4], [11.1, 3.08, 5.27], [5.76, 3.16, 10.9], [10.97, 8.59, 3.42], [7.15, 1.47, 0.19], [1.29, 4.71, 1.65], [8.57, 9.58, 9.33], [4.55, 8.56, 10.8], [1.04, 9.25, 1.42], [3.59, 5.23, 2.38], [2.89, 7.36, 9.33], [7.0, 11.41, 4.71], [1.22, 2.11, 0.57], [2.66, 7.64, 6.31], [3.43, 3.99, 0.01], [6.85, 1.58, 6.33], [4.24, 0.18, 4.57], [5.83, 6.12, 0.3], [8.52, 7.21, 7.87], [12.2, 2.55, 2.76]], "N": [[10.41, 11.65, 0.6], [11.5, 1.42, 6.46], [11.42, 12.19, 9.9], [8.64, 5.53, 3.42], [8.25, 5.6, 6.61], [6.64, 3.73, 3.46], [10.44, 7.08, 0.02], [0.68, 5.83, 0.02], [6.63, 7.53, 1.63], [6.66, 7.73, 4.84], [1.74, 1.21, 8.7], [10.55, 3.49, 2.0]], "Zr": [[10.92, 4.7, 0.13], [8.47, 3.78, 2.08], [4.7, 5.43, 9.89], [10.34, 1.63, 0.83], [0.63, 2.95, 7.56], [12.01, 2.04, 10.35], [0.19, 12.21, 7.88], [9.08, 7.03, 10.62], [1.45, 4.32, 4.86], [8.27, 11.74, 7.52], [5.88, 6.37, 6.53], [6.9, 1.51, 3.44], [9.8, 0.76, 4.92], [0.93, 0.89, 5.01], [3.21, 1.6, 6.87], [1.67, 7.3, 3.43], [12.18, 7.27, 10.67], [0.97, 5.91, 7.87], [10.88, 5.25, 3.4], [11.15, 9.97, 9.54], [2.35, 11.18, 2.79], [7.11, 9.22, 6.45], [2.63, 6.93, 0.1], [7.05, 8.95, 12.11], [4.58, 9.0, 4.76], [6.36, 6.0, 3.33], [8.43, 11.58, 1.69], [2.98, 2.14, 2.78], [1.12, 9.18, 7.77], [3.01, 2.56, 9.74], [5.32, 11.38, 2.17], [3.13, 11.58, 9.38], [7.66, 4.48, 8.53], [5.53, 3.42, 1.59], [5.19, 11.55, 6.98], [6.29, 1.06, 9.39], [4.46, 8.27, 1.83], [3.86, 0.97, 12.2], [8.08, 3.95, 5.24], [10.38, 9.42, 0.35], [4.94, 3.49, 4.84], [10.6, 4.63, 9.36], [11.54, 11.57, 2.6], [8.83, 6.85, 1.53], [7.23, 9.01, 3.13], [9.36, 12.06, 10.74], [8.88, 7.09, 4.96], [0.32, 11.64, 11.82], [9.69, 2.14, 7.74], [10.41, 9.59, 6.47]]}}, "density": {"method": "The volume that VASP's r²SCAN gave after the learned potential's quench.", "known_error": "Against 31 measured amorphous metals it was 3% high on average, and its root-mean-square error in a change was 9%.", "g_per_cm3": 7.63}, "resistivity": {"method": "Calculated by the Kubo–Greenwood formula, in r²SCAN without spin, by our plane-wave PAW DFT code, at 500 eV on a shifted 3×3×3 mesh. The formula's delta function is broadened to a half-width of 0.1 eV at 1/e of its height. The conductivity is averaged over the axes. The structure is VASP's relaxed one, with no thermal motion, so the temperature enters only by the Fermi function. Spin–orbit coupling, localisation beyond the cell, and a real sample's impurities, voids and surfaces are left out.", "known_error": "It narrowly missed our bar on 93 measured amorphous metals with under 40% of Mn, Fe and Co. It was about 10% low on average, and the root-mean-square error of the logarithm was 26% (32% among films), against 53% for one constant. By a split made afterwards, the 71 that are based on transition metals give 21% against 28%, with 83% of clearly different pairs in the right order, where our bar is 85%. All ten that measure over 300 µΩ cm came out at 0.4 to 0.7 of that. Only one of the 93 held nitrogen, and none was a boride or phosphide of an early transition metal.", "cautions": ["Some of these results are doubtful; see the notes after them."], "at_300_k_microohm_cm": 151.0, "at_other_broadenings_microohm_cm": {"0.05 eV": 158.0, "0.2 eV": 150.0, "0.4 eV": 144.0}, "notes_on_the_results": {"cautions": ["In this cell, Bragg reflections are stronger than in most of our glasses, and such partial order can lower the resistivity.", "Among the checked alloys that were calculated at 100 to 200 µΩ cm, one constant did as well as this method (22%), so a small difference from another such alloy may not be real."]}}, "density_of_states": {"method": "Our sums over the same levels, in r²SCAN without spin, by our plane-wave PAW DFT code, each broadened by exp(−x²/s²) with s = 0.15 eV, and counting both spins.", "known_error": "It wasn't checked against measurements. A measured Sommerfeld coefficient is larger than the bare one, by the electrons' coupling to vibrations and spins.", "at_the_fermi_level_per_ev_and_atom": 0.8}, "run_times": ["r²SCAN ground state and Kubo–Greenwood sums in our DFT code (100 atoms): 298 s on 16 vCPUs (AMD EPYC)."]}